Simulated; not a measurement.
{"formula": "Er3NiAl3Ge2", "space_group": "P-62m", "property": "phonon spectrum", "method": {"name": "harmonic phonons by finite displacements in r²SCAN", "program": "Our DFT code for the forces and phonopy 4.13 for the interpolation, with our own scripts for the force constants and sums", "known_error": "In our tests on crystals that r²SCAN makes metals without moments, the entropy at 298 K was typically 2% from the measured one and at worst 13% too low (13 crystals), the highest optical frequency at Γ, without any longitudinal shift, typically 4% and at worst 14% (14), and the zone's boundary wasn't tested."}, "notes": ["The force constants are from frozen waves at 6 distinct wavevectors, on a superlattice that is at least 13 Å across.", "The electrons are smeared by 0.15 eV, which weakens any anomaly that comes from the Fermi surface.", "The sums over the modes are given whether or not the crystal survives to each temperature, and leave out anharmonicity, thermal expansion and the electrons' part.", "The sums also lack the part of the 4f electrons that are held in the core.", "The k-points can move a metal's low modes far: in our tests a denser mesh raised one by half in one metal, and made a large imaginary one real in another.", "An instability that the Fermi surface causes between the calculated wavevectors could be missed, as could a weak one to a uniform strain.", "The Debye temperature is that of a Debye spectrum with the same mean frequency, and can lie far from the usual one, which rests on the sound waves.", "The dispersion's lines are in the reciprocal axes of the conventional cell, and run from Γ up to the wave that doubles the primitive cell. A point with * is interpolated, which is least sure for the lowest branches, and can make a real mode imaginary.", "Our tests of these vibrations against measurement had no crystal with a partly filled 4f shell in the core.", "The remaining notes are on the crystal's structure and ground state.", "Er is calculated as trivalent, with its 4f electrons held in the core, so their moment and levels are left out. Its PAW file is pslibrary's, regenerated with an added f projector that was set by agreement with VASP."], "values": {"has_imaginary_modes": false, "highest_frequency_cm-1": 349, "optical_frequencies_at_gamma_cm-1": [102, 102, 104, 122, 122, 132, 148, 148, 153, 163, 163, 172, 172, 187, 205, 229, 229, 237, 237, 253, 259, 268, 268, 349], "frequencies_at_zone_boundary_cm-1": {"M": [61, 73, 83, 85, 92, 101, 102, 116, 126, 152, 152, 155, 160, 164, 166, 174, 193, 200, 214, 228, 234, 235, 243, 261, 269, 272, 338], "L": [84, 88, 89, 95, 98, 101, 101, 107, 110, 150, 155, 158, 160, 164, 171, 173, 204, 207, 222, 224, 240, 248, 254, 267, 272, 282, 339], "A": [93, 93, 104, 104, 105, 108, 108, 115, 117, 142, 142, 152, 152, 171, 171, 181, 196, 208, 223, 223, 246, 256, 256, 267, 267, 267, 345]}, "dispersion_cm-1": {"(ζ, 0, 0)": {"ζ = 0": [0, 0, 0, 102, 102, 104, 122, 122, 132, 148, 148, 153, 163, 163, 172, 172, 187, 205, 229, 229, 237, 237, 253, 259, 268, 268, 349], "ζ = 1/4*": [37, 49, 60, 87, 94, 111, 114, 119, 130, 149, 150, 154, 161, 163, 169, 172, 189, 203, 224, 228, 235, 236, 249, 260, 268, 270, 344], "ζ = 1/2": [61, 73, 83, 85, 92, 101, 102, 116, 126, 152, 152, 155, 160, 164, 166, 174, 193, 200, 214, 228, 234, 235, 243, 261, 269, 272, 338]}, "(ζ, ζ, 0)": {"ζ = 0": [0, 0, 0, 102, 102, 104, 122, 122, 132, 148, 148, 153, 163, 163, 172, 172, 187, 205, 229, 229, 237, 237, 253, 259, 268, 268, 349], "ζ = 1/3*": [68, 68, 75, 95, 95, 104, 112, 113, 113, 152, 152, 157, 159, 168, 168, 172, 196, 196, 219, 219, 234, 234, 243, 261, 270, 270, 337], "ζ = 1/2": [61, 73, 83, 85, 92, 101, 102, 116, 126, 152, 152, 155, 160, 164, 166, 174, 193, 200, 214, 228, 234, 235, 243, 261, 269, 272, 338]}, "(0, 0, ζ)": {"ζ = 0": [0, 0, 0, 102, 102, 104, 122, 122, 132, 148, 148, 153, 163, 163, 172, 172, 187, 205, 229, 229, 237, 237, 253, 259, 268, 268, 349], "ζ = 1/4": [68, 68, 85, 104, 104, 104, 106, 106, 123, 149, 149, 158, 158, 165, 171, 171, 198, 199, 227, 227, 246, 246, 250, 259, 267, 267, 346], "ζ = 1/2": [93, 93, 104, 104, 105, 108, 108, 115, 117, 142, 142, 152, 152, 171, 171, 181, 196, 208, 223, 223, 246, 256, 256, 267, 267, 267, 345]}}, "density_of_states": {"bin_width_cm-1": 20, "percent_of_modes": [0, 0, 1, 4, 12, 13, 2, 13, 13, 4, 4, 9, 9, 10, 0, 0, 2, 2]}, "mean_frequency_cm-1": 174, "mean_frequency_by_element_cm-1": {"Er": 110, "Ni": 157, "Al": 249, "Ge": 167}, "debye_temperature_of_the_mean_frequency_K": 334, "widest_gap_cm-1": 54, "branch_groups": [{"branches": 9, "range_cm-1": [0, 132], "kinetic_energy_percent": {"Er": 84}}, {"branches": 7, "range_cm-1": [142, 181], "kinetic_energy_percent": {"Ge": 45, "Ni": 35, "Er": 14}}, {"branches": 10, "range_cm-1": [187, 283], "kinetic_energy_percent": {"Al": 73, "Ge": 21}}, {"branches": 1, "range_cm-1": [337, 349], "kinetic_energy_percent": {"Al": 98}}], "zero_point_energy_meV_per_atom": 32.4, "vibrational_free_energy_meV_per_atom": {"50 K": 32, "100 K": 29, "200 K": 11, "298 K": -18, "600 K": -148, "1000 K": -381}, "vibrational_entropy_J_per_K_mol_atoms": {"50 K": 2.8, "100 K": 10.3, "200 K": 23.4, "298 K": 32.4, "600 K": 49.2, "1000 K": 61.8}, "isochoric_heat_capacity_J_per_K_mol_atoms": {"50 K": 6.5, "100 K": 15.3, "200 K": 21.6, "298 K": 23.3, "600 K": 24.5, "1000 K": 24.8}, "isochoric_specific_heat_at_298_K_J_per_g_K": 0.267, "mean_on_site_force_constant_N_per_m": {"Er": 133, "Ni": 91, "Al": 102, "Ge": 126}, "rms_displacement_along_one_axis_at_298_K_Å": {"Er": 0.071, "Ni": 0.083, "Al": 0.08, "Ge": 0.073}, "rms_displacement_along_one_axis_at_0_K_Å": {"Er": 0.032, "Ni": 0.044, "Al": 0.052, "Ge": 0.039}, "rms_displacement_by_axis_at_298_K_Å": {"Er": {"c": 0.07, "perpendicular to c": 0.072}, "Ni": {"c": 0.073, "perpendicular to c": 0.087}, "Al": {"c": 0.081, "perpendicular to c": 0.08}, "Ge": {"c": 0.067, "perpendicular to c": 0.076}}}, "structure": {"cell": {"a": 6.851, "c": 4.128}, "sites": [["Er", "3f", 0.4034, 0, 0], ["Ni", "1a", 0, 0, 0], ["Al", "3g", 0.7718, 0, 0.5], ["Ge", "2d", "1/3", "2/3", 0.5]], "relaxed_in": "r²SCAN", "starting_structure": "a measured one from the Crystallography Open Database"}, "ground_state": {"method": "r²SCAN", "program": "our DFT code", "energy_above_hull_meV_per_atom": 0, "magnetic_order_without_4f_moments": "none"}, "notes_on_the_results": {"notes": ["The zone's boundary is listed only where a wave doubles the cell. The softest mode there has 78% of its kinetic energy on Er and 15% on Ge, and moves the atoms mostly perpendicular to c. Er moves furthest."]}, "run_times": {"this_property": ["Our DFT code, r²SCAN single point (9 atoms, 768 k-points): 33 s on 4 vCPUs (Intel Xeon).", "Our DFT code, r²SCAN single point, 39 runs: from 16 s (9 atoms, 768 k-points) to 5.9 min (36 atoms, 192 k-points) on 16 vCPUs, summing to 86 min.", "phonopy, phonon spectrum and thermal properties from given force constants (9 atoms): 2 s on 4 vCPUs (AMD EPYC).", "phonopy, phonon density of states from given force constants (9 atoms): 2 s on 4 vCPUs (AMD EPYC).", "phonopy, phonon dispersion from given force constants (9 atoms): 2 s on 4 vCPUs (AMD EPYC).", "Together these used 23 vCPU-hours."]}}